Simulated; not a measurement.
{"formula": "ErV6Sn6", "space_group": "P6/mmm", "property": "plasma frequency and Fermi velocity", "method": {"name": "r²SCAN", "program": "Our DFT code and BoltzTraP2 26.3.1", "known_error": "In our tests on 28 metals, its plasma frequencies missed the measured ones by 13% in the median and were mostly too high, most of all in the magnets Fe and FeSn, at 1.7 and 2.6 times the measured."}, "notes": ["BoltzTraP2 interpolated the bands from 198 irreducible k-points. The sums over the Fermi surface are at 300 K, without spin–orbit coupling. The plasma frequency is Drude's, unscreened. All electrons are taken to have one mean free path λ, which isn't calculated. Correlations that make electrons heavier are left out.", "The remaining notes are on the crystal's structure and ground state.", "Er is calculated as trivalent, with its 4f electrons held in the core, so their moment and levels are left out. Its PAW file is pslibrary's, regenerated with an added f projector that was set by agreement with VASP.", "The ground state's values with spin–orbit coupling are our DFT code's without it, plus the changes that VASP finds in r²SCAN, since our DFT code can't add it with our PAW files that hold 4f electrons in the core."], "values": {"plasma_frequency_eV": 1.92, "rms_fermi_velocity_1e5_m_per_s": 3.1, "resistivity_times_mean_free_path_1e-16_ohm_m2": 44.6, "lowest_plasma_frequency_eV": 1.7, "highest_plasma_frequency_eV": 2.02, "resistivity_times_mean_free_path_along_best_axis_1e-16_ohm_m2": 41.4, "resistivity_times_mean_free_path_along_worst_axis_1e-16_ohm_m2": 53.0}, "structure": {"cell": {"a": 5.466, "c": 9.209}, "sites": [["Er", "1a", 0, 0, 0], ["V", "6i", 0.5, 0, 0.2482], ["Sn", "2c", "1/3", "2/3", 0], ["Sn", "2d", "1/3", "2/3", 0.5], ["Sn", "2e", 0, 0, 0.3281]], "relaxed_in": "r²SCAN", "starting_structure": "a calculated one from the Open Quantum Materials Database"}, "ground_state": {"method": "r²SCAN", "program": "our DFT code", "energy_above_hull_meV_per_atom": 0, "magnetic_order_without_4f_moments": "none"}, "notes_on_the_results": {"notes": ["The plasma frequency is 2.02 eV in the ab plane and 1.70 along c, with a root mean square of 1.92. On their own k-mesh, these sums have 0.27 states per eV and atom at the Fermi level.", "The resistivity times λ is 41.4 × 10⁻¹⁶ Ω m² in the ab plane and 53.0 along c, with a harmonic mean of 44.6."]}, "run_times": {"this_property": ["Our DFT code, r²SCAN single point with band energies (13 atoms, 245 k-points, bands at 36 k-points): 14 s on 4 vCPUs (AMD EPYC).", "Our DFT code, r²SCAN single point with band energies, 4 runs (13 atoms, 245 k-points): from 9 s (bands at 76 k-points) to 43 s (bands at 320 k-points) on 16 vCPUs (AMD EPYC), summing to 91 s.", "BoltzTraP2, band interpolation and Boltzmann transport, 3 runs (13 atoms, 9 bands): from 3 s (36 irreducible k-points) to 3 s (198 irreducible k-points) on 4 vCPUs, summing to 9 s.", "Together these used 26 vCPU-minutes."]}}